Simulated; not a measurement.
{"formula": "CsNaPuF6", "space_group": "P-31c", "property": "refractive index and optical absorption", "method": {"name": "r²SCAN by independent particles, moved to HSE06's gap, without excitons, local fields, phonons or spin–orbit coupling", "program": "dft", "known_error": "We have no test on magnets, and in our tests on 54 other crystals with direct gaps over 1.2 eV, it missed the refractive index measured below the gap by 3% on average."}, "notes": ["Spin–orbit coupling, which is left out, splits a partly filled f shell, and may change the gap and this spectrum markedly.", "The onsets share the error of HSE06's gap. We have no test on such magnets, and in our tests on four magnetic dioxides of actinides HSE06 missed the measured gap by 0.3 eV on average.", "The remaining notes are on the crystal's structure and ground state.", "A partly filled 5f shell has several states in r²SCAN, and a calculation can end in one that is up to 0.1 eV per atom above the lowest, with another gap and another ranking of the magnetic orders.", "r²SCAN puts the filled 5f levels of plutonium too high and the empty ones too low, so the real gap may be much wider than r²SCAN's, as it was by 1.5 to 2 eV in our tests of three dioxides.", "With spin–orbit coupling a gap in r²SCAN is usually too narrow, so it needn't be nearer the real one than the gap without.", "r²SCAN can choose the wrong magnetic order, or give one to a crystal that really has none."], "caution": "Some of these results are doubtful; see the notes after them.", "structure": {"cell": {"a": 6.071, "c": 12.523}, "sites": [["Cs", "2b", 0, 0, 0], ["Na", "2c", "1/3", "2/3", 0.25], ["Pu", "2d", "2/3", "1/3", 0.25], ["F", "12i", 0.0175, 0.3879, 0.6563]], "relaxed_in": "r²SCAN", "starting_structure": "a calculated one from the Alexandria database"}, "values": {"refractive_index_at_long_wavelengths": 1.41, "electronic_permittivity": 1.98, "refractive_index_at_589_nm": 1.42, "refractive_index_at_589_nm_by_polarisation": {"across c": 1.42, "along c": 1.4}, "birefringence_at_long_wavelengths": 0.024, "birefringence_at_589_nm": 0.026, "abbe_number": 74, "onset_of_direct_absorption_at_1_per_μm_eV": 6.81, "onset_above_band_gap_eV": 2.82, "onset_of_direct_absorption_at_10_per_μm_eV": 8.04, "direct_absorption_at_589_nm_per_μm": 0, "efficiency_of_an_ideal_solar_cell_0.5_μm_thick_by_direct_absorption_percent": 0.0}, "ground_state": {"method": "r²SCAN", "program": "dft", "energy_above_hull_meV_per_atom": null, "magnetic_order": "ferromagnetic", "kind_of_order_is_decided_in_this_method": false}, "notes_on_the_results": {"notes": ["Every transition is moved up by 2.39 eV, which makes the least direct gap 3.99 eV, as in HSE06. That is also its band gap.", "The transition across r²SCAN's least direct gap, at M, is forbidden or nearly so: its Kane energy 2|p|²/m is under 0.01 eV. No transition at that point up to 3.0 eV higher has a mean Kane energy of 1 eV.", "Direct absorption that is under 1 per μm, but can still matter in a thick piece, begins at the least direct gap of 3.99 eV.", "Some polarisation reaches 1 per μm at 6.79 eV, and at 7.01 eV all of them do, a spread of 0.22 eV. By axis, it is first reached at 6.81 eV across c and 6.82 eV along c.", "Up to 11 eV, the mean ε₂, smoothed by 0.1 eV, has peaks of 1.2 at 8.9 eV, 1.5 at 9.3 eV, 1.1 at 9.8 eV and 0.83 at 10.3 eV.", "The shift exceeds the gap that it corrects, so the strength of the absorption near the edge is uncertain. Where that absorption is strong, the index is uncertain too, even at long wavelengths. In a magnet one shift for all transitions is crude, and those within an ion's own shell, which colour many such crystals, are missing. Its magnetic order, with its orbitals, has less symmetry than the given structure, and so adds to any difference between polarisations. Domains, or warmth, would average that part out. With Pu, spin–orbit coupling could lower the edge by anything from almost nothing to about 1.2 eV, and no value from this spectrum is corrected for that. If p, d or f levels of Pu form a band edge, spin–orbit coupling mixes them, which can brighten a weak or forbidden transition, though not one that parity forbids, and can shrink the spread between polarisations. r²SCAN misplaces the f levels of Pu, so the transitions from or to them are unreliable.", "The remaining notes are on the crystal's structure and ground state.", "The ground state's moments on plutonium are the spins alone, without the orbital moments that spin–orbit coupling brings. The real moments on plutonium, and their order, may be quite different, or they may vanish.", "The magnetic order is undecided, since the lowest states are too close to rank with confidence.", "A distortion to a lower symmetry strains the crystal by up to 2.4% and shifts atoms by up to 0.07 Å, which is averaged out in the structure that is given.", "A run with spin–orbit coupling can settle in several states, so it was started both afresh and from the saved density of a run without the coupling. The start from the density gives the values with the coupling, since it ended 60 meV per Pu atom below the fresh start, which had a gap of 1.58 eV. These starts can't rule out a still lower state. Each run that read the density was on the DFT code, and its time includes a repeat of the run that saved it."]}, "run_times": {"this_property": ["HSE06 single point with band energies, 2 runs (18 atoms, 24 k-points, bands at 3 k-points, spin-polarised): 8.1 to 9.1 min each on 16 vCPUs (Intel Xeon).", "PBEsol+U single point, 2 runs (18 atoms, 12 k-points, spin-polarised): 26 to 33 s each on 4 vCPUs (Intel Xeon).", "PBEsol+U search for the lowest filling of the orbitals (18 atoms, 12 k-points, spin-polarised, light settings): 1.8 min on 4 vCPUs (Intel Xeon).", "r²SCAN single point with independent-particle optics, 2 runs (18 atoms, 120 k-points, spin-polarised): 42 s (1 k-point for the optics, 54 empty bands) and 23 min (99 empty bands, k·p interpolation between the k-points) on 16 vCPUs.", "Together these used 11 vCPU-hours."]}}